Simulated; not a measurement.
{"formula": "GdRu2Al10", "space_group": "Cmcm", "property": "surface energy and work function", "of": {"face": "(1 1 1)", "terminations": ["2 Al, with 2 Al at 0.21 Å and GdAl at 0.81 Å beneath it as cut", "2 Al, with Al at 0.59 Å beneath it as cut"]}, "method": {"name": "r²SCAN on a slab", "program": "dft", "known_error": "In our r²SCAN tests on four faces of Fe and Ni, work functions were 0.25 to 1.0 eV too low, and Fe's mean surface energy matched measurement; other magnets' are untested."}, "notes": ["The slab was started in the crystal's magnetic order, and no other was tried at the face.", "The surface stress is rough: in our test on one face of a metal, it went from 0.8 to 1.9 N/m with the mesh and the thickness.", "The moments are sizes, for each element's outermost atoms, however deep those lie. Each is within a sphere whose radius is about 0.4 of its atom's shortest bond, so a change in that bond at the face changes the value by that alone.", "The cut breaks 31.1 Al–Al (2.62 to 3.05 Å), 12.9 Ru–Al (2.56 to 2.74 Å), 10.4 Gd–Al (3.14 to 3.64 Å) and 2.6 Gd–Ru (3.45 Å) bonds per nm², for the two new faces together.", "The slab's two sides differ, so its energy and stress are their means, and any pair of numbers is in the order of the terminations.", "The slab is bare and stoichiometric. A learned potential (PET-OMat, with Tb for Gd) chose its cut and starting positions, from which r²SCAN relaxed it, with its middle held. A reconstruction may have been missed, and no other thickness was tried.", "The remaining notes are on the crystal's structure and ground state.", "r²SCAN can choose the wrong magnetic order in a metal."], "values": {"mean_surface_energy_J_per_m2": 1.73, "work_function_eV": [4.07, 4.42], "mean_tensile_surface_stress_averaged_over_directions_N_per_m": 1.3, "outer_atoms_move_out_from_slab_middle_A": [{"Al": {"least": -0.23, "greatest": -0.1}}, {"Al": {"least": -0.27, "greatest": -0.14}}], "moment_within_spheres_of_topmost_atoms_μB": [{"Gd": 7.16}, {"Gd": 7.13}], "their_moment_within_spheres_in_the_crystal_μB": [{"Gd": 7.14}, {"Gd": 7.14}]}, "structure": {"cell": {"a": 9.032, "b": 10.213, "c": 9.096}, "sites": [["Gd", "4c", 0, 0.1258, 0.25], ["Ru", "8d", 0.25, 0.25, 0], ["Al", "8e", 0.2263, 0, 0], ["Al", "8f", 0, 0.1587, 0.6004], ["Al", "8f", 0, 0.377, 0.0503], ["Al", "8g", 0.1497, 0.6304, 0.25], ["Al", "8g", 0.2258, 0.3646, 0.25]], "relaxed_in": "r²SCAN", "starting_structure": "a calculated one from the Materials Project", "slab": {"atoms": 104, "thickness_A": 10.9, "surface_cell": {"a": 12.82, "b": 13.63, "gamma": 62.2}}}, "ground_state": {"method": "r²SCAN", "program": "dft", "energy_above_hull_meV_per_atom": 0, "magnetic_order": "antiferromagnetic"}, "notes_on_the_results": {"notes": ["Another cut of this face gives 1.74 J/m², as the mean of its two sides."]}, "run_times": {"this_property": ["The learned potential PET-OMat, first guess at the structure, which DFT may not use (52 atoms): 9 s on 4 vCPUs (Intel Xeon).", "The learned potential PET-OMat, screening and relaxations of candidate slabs, 8 runs: from 10 s (at most 96 atoms) to 7.9 min (at most 200 atoms, 10 faces) on 16 vCPUs, summing to 13 min.", "r²SCAN relaxation in a fixed cell, 5 runs (104 atoms, spin-polarised, cell with vacuum): from 2.2 min (16 k-points, 5 steps) to 8.7 min (9 k-points, 6 steps) on 16 vCPUs, summing to 28 min.", "r²SCAN single point (104 atoms, 36 k-points, spin-polarised, cell with vacuum): 12 s on one H100 GPU.", "r²SCAN single point, 7 runs (spin-polarised): from 80 s (52 atoms, 288 k-points) to 17 min (104 atoms, 20 k-points, cell with vacuum) on 16 vCPUs, summing to 65 min.", "Together these used 28 vCPU-hours and 12 s of an H100.", "These runs were for 5 cuts of its faces together."]}}